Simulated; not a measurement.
{"formula": "Tl4Mo5O17", "space_group": "P-1", "property": "orbital make-up of the electronic states", "method": {"name": "r²SCAN, with Löwdin's projections of the states", "program": "our DFT code", "known_error": "In our tests on 61 crystals, our DFT code and VASP agreed within 0.05 eV on a centre and 1 point on a share nine times in ten, but another choice of orbitals often changes a share by 10 to 60% of itself, and typically moves a centre by 0.1 eV, or by 0.3 for an early metal's d and 0.7 for a metal's p."}, "notes": ["Our DFT code projects the states on free atoms' orbitals, made orthogonal by Löwdin's method, and our own script averages over energy, so counts and shares are approximate.", "A shell's centre is the mean energy of the middle 80% of its filled states, over all its element's atoms, and its marks are the means around their 10% and 90% points. Its count includes its share of the bonds, so a formally empty shell has one too.", "What a shell has below the lowest energy that is counted, as in the 2s bands of N, O and F, is left out, so its count can be short.", "Energies are from the valence-band top, and states are counted down to −12 eV, or −17 for Tl 6s. A shell may have gaps between its marks, so its centre is a mean and needn't be a level. Weight in a distant band can pull a mark far out, and the centre too.", "The shares of the highest filled and the lowest empty state are means over any states that are degenerate with them. Those within 0.3 eV can differ, since a flatter band nearby can outweigh that state.", "The rest of the states lies in shells that aren't named, such as most elements' outer s, or in no orbital, as between the atoms. Most metals' empty p shells aren't projected on, so their neighbours' counts and shares take in part of that weight.", "These states are calculated without spin–orbit coupling, which would split Tl 6p.", "The remaining notes are on the crystal's structure and ground state.", "The gap in r²SCAN is typically 20 to 30% too narrow, by our tests."], "values": {"filled_shells": {"Tl 6s": {"electrons_per_atom": 1.9, "centre_eV": -2.37, "lower_mark_eV": -5.1, "upper_mark_eV": -0.4}, "Tl 6p": {"electrons_per_atom": 0.5, "centre_eV": -3.13, "lower_mark_eV": -5.3, "upper_mark_eV": -1.0}, "Mo 4d": {"electrons_per_atom": 3.4, "centre_eV": -4.36, "lower_mark_eV": -5.9, "upper_mark_eV": -2.7}, "O 2p": {"electrons_per_atom": 4.7, "centre_eV": -2.73, "lower_mark_eV": -5.2, "upper_mark_eV": -1.0}}, "shares_within_0.3_eV_of_the_valence_band_top_percent": {"O 2p": 52, "Tl 6s": 41, "Mo 4d": 3, "Tl 6p": 2, "the rest": 2}, "shares_within_0.3_eV_of_the_conduction_band_bottom_percent": {"Mo 4d": 62, "O 2p": 30, "Tl 6p": 3, "the rest": 4}, "shares_of_the_highest_filled_state_percent": {"O 2p": 51, "Tl 6s": 42, "Mo 4d": 2, "Tl 6p": 2, "the rest": 2}, "shares_of_the_lowest_empty_state_percent": {"Mo 4d": 65, "O 2p": 28, "Tl 6p": 3, "the rest": 5}}, "structure": {"cell": {"a": 7.713, "b": 10.755, "c": 10.951, "alpha": 74.13, "beta": 80.43, "gamma": 80.17}, "sites": [["Tl", "2i", 0.0755, 0.2651, 0.2883], ["Tl", "2i", 0.1284, 0.1788, 0.9776], ["Tl", "2i", 0.2468, 0.4295, 0.5906], ["Tl", "2i", 0.3964, 0.8967, 0.3106], ["Mo", "2i", 0.102, 0.0661, 0.6782], ["Mo", "2i", 0.2953, 0.5711, 0.2247], ["Mo", "2i", 0.3112, 0.5186, 0.9258], ["Mo", "2i", 0.3688, 0.8159, 0.9751], ["Mo", "2i", 0.4217, 0.7603, 0.6809], ["O", "2i", 0.0261, 0.139, 0.5324], ["O", "2i", 0.0861, 0.9876, 0.2212], ["O", "2i", 0.1227, 0.5013, 0.3298], ["O", "2i", 0.1833, 0.1863, 0.7261], ["O", "2i", 0.1962, 0.7244, 0.1214], ["O", "2i", 0.1962, 0.4807, 0.0803], ["O", "2i", 0.2095, 0.4523, 0.8356], ["O", "2i", 0.2064, 0.9454, 0.9267], ["O", "2i", 0.2443, 0.6972, 0.8699], ["O", "2i", 0.2814, 0.9286, 0.6583], ["O", "2i", 0.2909, 0.6948, 0.6078], ["O", "2i", 0.3949, 0.2081, 0.4285], ["O", "2i", 0.4022, 0.6326, 0.3175], ["O", "2i", 0.4813, 0.1808, 0.1728], ["O", "2i", 0.4731, 0.4156, 0.2241], ["O", "2i", 0.4776, 0.6079, 0.0425], ["O", "2i", 0.4882, 0.8636, 0.0706]], "relaxed_in": "r²SCAN", "starting_structure": "a measured one from the Crystallography Open Database"}, "ground_state": {"method": "r²SCAN", "program": "our DFT code", "energy_above_hull_meV_per_atom": 1, "magnetic_order": "none"}, "run_times": {"this_property": ["Our DFT code, r²SCAN single point with density of states (52 atoms, 36 k-points, 288-point k-mesh for the density of states): 11 min on 16 vCPUs (AMD EPYC)."]}}